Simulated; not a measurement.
{"formula": "BiMgInBr6", "space_group": "P-31c", "property": "band gap", "method": {"name": "HSE06, without phonons or spin–orbit coupling, but for the values that name the coupling", "program": "dft", "known_error": "In our tests on 56 compounds of Tl, Pb or Bi, HSE06 without spin–orbit coupling missed the measured gap by 0.5 eV on average, and was usually too wide."}, "notes": ["HSE06's band edges were sought on its k-mesh, at points where the ground state's bands lie at or near their edges, and where its own levels pointed to a narrower gap. So a place that symmetry doesn't fix is usually taken from those bands, and is only rough.", "The change that spin–orbit coupling makes to the gap is from HSE06 made self-consistent with it.", "In our tests on 16 gaps under 4 eV, HSE06 with the coupling was 0.2 eV narrower than measured on average, and it can be 1 eV narrower in an ionic crystal.", "Coordinates of k are in the reciprocal axes of the conventional cell."], "values": {"band_gap_eV": 3.04, "gap_type": "indirect", "valence_top_at": "near k = (0.33, 0.33, 0.33)", "conduction_bottom_at": "Γ", "least_direct_gap_eV": 3.12, "least_direct_gap_at": "Γ", "band_gap_with_spin_orbit_eV": 2.1, "least_direct_gap_with_spin_orbit_eV": 2.15}, "structure": {"cell": {"a": 7.153, "c": 13.812}, "sites": [["Bi", "2c", "1/3", "2/3", 0.25], ["Mg", "2d", "2/3", "1/3", 0.25], ["In", "2b", 0, 0, 0], ["Br", "12i", 0.0198, 0.3786, 0.6343]], "relaxed_in": "r²SCAN+rVV10", "starting_structure": "a calculated one from the Alexandria database"}, "ground_state": {"method": "r²SCAN+rVV10", "program": "dft", "energy_above_hull_meV_per_atom": 68, "band_gap_eV": 2.62, "band_gap_with_spin_orbit_eV": 1.7, "magnetic_order": "none"}, "run_times": {"this_property": ["HSE06 single point with band energies (18 atoms, 32 k-points, bands at 4 k-points): 49 s on 32 vCPUs (Intel Xeon).", "HSE06 single point with band energies (18 atoms, 12 k-points, bands at 1 k-point): 23 s on 16 vCPUs (Intel Xeon).", "HSE06+SOC single point with band energies (18 atoms, 12 k-points, bands at 1 k-point): 1.8 min on 32 vCPUs (Intel Xeon).", "Together these used 90 vCPU-minutes."]}}